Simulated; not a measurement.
{"formula": "Mg5ZnO6", "space_group": "C2/m", "property": "point defect", "of": {"defect": "N on O's site", "site": ["O", "4i", 0.2467, 0, 0.7535]}, "method": {"name": "r²SCAN supercell at one k-point, searched from several starting structures in PBEsol, relaxed in VASP, given its energies by single points in our DFT code, corrected for its size, and set against HSE06's band edges", "program": "VASP 6.6.1 for the supercells' structures, with our DFT code for their energies, our DFT code for the band edges and the permittivity, and pydefect 0.10.1 for the correction", "known_error": "Twenty-four acceptors' levels were 0.26 eV from measured ones on average, and mostly too deep; formation energies were 0.5 eV off for Schottky and Frenkel pairs, nearly all in halides, and a like calculation of neutral oxygen vacancies was 0.8 eV off. All those tests but the oxygen vacancies' had VASP's energies for the supercells, and not our DFT code's. The cells weren't relaxed again in our DFT code, which would usually change the energies only slightly. A capture's relaxation and emission peak are more sensitive to that."}, "notes": ["N₂ and O₂ are taken as no richer than at 1000 K and 1 bar, and all else is at 0 K.", "The remaining notes are on the crystal's structure and ground state.", "The gap in r²SCAN is typically 20 to 30% too narrow, by our tests."], "caution": "Some of these results are doubtful; see the notes after them.", "structure": {"cell": {"a": 5.164, "b": 8.94, "c": 5.163, "beta": 109.51}, "sites": [["Mg", "2a", 0, 0, 0], ["Mg", "4g", 0, 0.3346, 0], ["Mg", "4h", 0, 0.1669, 0.5], ["Zn", "2d", 0, 0.5, 0.5], ["O", "4i", 0.2467, 0, 0.7535], ["O", "8j", 0.2472, 0.1687, 0.2479]], "relaxed_in": "r²SCAN", "starting_structure": "a calculated one from the Alexandria database"}, "values": {"host_band_gap_eV": 5.5, "stable_charges": null, "transition_levels": [{"charges": "+1/0", "above_valence_band_eV": null, "below_conduction_band_eV": null}, {"charges": "0/-1", "above_valence_band_eV": 2.15, "below_conduction_band_eV": 3.35}], "formation_energy_with_fermi_level_at_valence_band_top_eV": {"+3": null, "+2": null, "+1": null, "0": 3.56, "-1": 5.71}, "formation_energy_with_fermi_level_in_mid_gap_eV": 2.96, "growth_for_these_energies": {"favours_the_defect": "most", "chemical_potentials_from_elements_at_0_K_eV": {"N": -1.03, "O": -3.27}, "in_equilibrium_with": ["the phases into which the crystal would decompose, in its place", "N₂ gas at 1000 K and 1 bar", "elemental Zn", "solid ZnO from the Materials Project"]}, "unpaired_electrons": {"+1": null, "0": 1, "-1": 0}, "capture_of_a_carrier": {"charge_before": 0, "captures": "electron", "zero_phonon_line_eV": 3.35, "relaxation_energy_eV": 1.15, "mean_phonon_energy_meV": 69, "huang_rhys_factor": null, "classical_barrier_to_nonradiative_capture_eV": null, "emission_peak_if_radiative_eV": 2.2, "emission_width_at_300_K_eV": 0.71}}, "ground_state": {"method": "r²SCAN", "program": "our DFT code", "energy_above_hull_meV_per_atom": 15, "magnetic_order": "none"}, "notes_on_the_results": {"notes": ["Charges from +3 to −1 were calculated, in a supercell of 96 atoms whose images lie 10.3 Å apart. There, at one mean-value k-point, away from Γ, VASP relaxed 19 defect structures with PBEsol, and then, with r²SCAN, the best at each charge that the defect held. A relaxation stops, often at its first step in the second functional, once it is predicted to gain under 4 meV more in the first or 8 meV in the second, and that gain is counted. One that runs out of steps may have up to 50 meV left. The size correction (after Kumagai and Oba) uses a static permittivity of 11.3 to 11.4 by axis. Of two sites it is on the one that is lowest at a charge of −1, by 0.02 eV in PBEsol. Its other charges were started only there, and on another site its levels may differ.", "Aligned by the mean electrostatic potential, HSE06's valence-band top lies 0.93 eV below r²SCAN's, and its conduction-band bottom 0.13 eV above r²SCAN's, whose gap is 4.44 eV with the supercell's settings. Unless it is said below, a deep level stays put while those edges move, so its depth changes by that edge's shift.", "The formation energies and levels are from single points in our DFT code with r²SCAN, at the same k-point, on the structures that VASP relaxed: the perfect cell's and the defect's at charges of +3, +2, +1, 0 and −1. The elements' energies are our DFT code's too, as the chemical potentials are. The structures, the spins, the orbitals that decide which states count and the relaxation that follows a capture are VASP's. So are r²SCAN's own gap and band edges above.", "At a charge of −1, it has 1 Zn at 1.98 Å and 5 Mg at 2.07 Å, where O had 5 Mg at 2.08 to 2.11 Å and 1 Zn at 2.14 Å. At a charge of 0, with one unpaired electron and 54% of the atoms' spin on one N, it has 1 Zn at 2.09 Å and 5 Mg at 2.12 to 2.18 Å, where O had 5 Mg at 2.08 to 2.11 Å and 1 Zn at 2.14 Å. At a charge of +1, with two unpaired electrons and 56% of the atoms' spin on one N, it has 1 Zn at 2.08 Å and 5 Mg at 2.20 to 2.26 Å, where O had 5 Mg at 2.08 to 2.11 Å and 1 Zn at 2.14 Å.", "These energies put the crystal 15 meV per atom above its competing phases of other formulas, which is within the functional's error, so it is taken as level with them, which narrows the chemical potentials' range or fixes them.", "At a charge of 0 the defect can capture an electron from the conduction-band bottom, which frees 3.35 eV. The atoms then move, by 1.5 amu^½ Å in mass-weighted distance, and give 1.15 eV to phonons, so the emission peaks at 2.20 eV. Of that relaxation, 0.45 eV is the correction for the cell's size, mostly for the ions' polarisation beyond it. The motion and its forces are only those within the cell. By the forces that set off that motion, the phonons' mean energy is 69 meV. That makes the band 0.66 eV wide at half its height in the cold, and 0.71 eV at 300 K. The classical barrier to capture and the Huang–Rhys factor are too sensitive to the small forces that were left on the initial structure to be given. Any error in HSE06's gap passes into these energies. Stiff modes rule the phonons' mean energy, so a Huang–Rhys factor made from it would be a lower bound. In our tests in GaN, this method's emission peaks were 0.15 to 0.9 eV too low.", "This method gives each carrier all of its band edge's move from r²SCAN to HSE06, or none of it, though a carrier may really take a part. Carriers that several atoms near the defect share are given none, which may leave the calculated state too low at a charge of +3, +1 and 0. So the energy at a charge of +1 turns on that, and isn't settled. That leaves the list of stable charges and the level (+1/0) unsettled.", "The size correction reaches 1.6 eV, so the energy at a charge of +3 is less sure. Each charge's spin was chosen at a k-point that splits degenerate levels, and in PBEsol unless another came close there, so a higher one may be the true one. Only the nearest neighbours are listed, so longer bonds may be left out. HSE06 often makes so wide a gap too narrow, by a few tenths of an eV or, in the widest, by over 2 eV, so levels may lie further from one edge or both than is given, and one just inside the true gap may be missed. The edges' error also passes into the formation energies of charged states, and of those with a shallow or localised carrier.", "With two or more holes, this defect may have a lower structure than the search found, since the atoms around it can then bond or move in more ways than were tried. So the values that this is likeliest to change aren't given, and the others are for the structures that were found."]}, "run_times": {"this_property": ["Our DFT code, r²SCAN single point (12 atoms, 84 k-points): 6 s on 4 vCPUs (AMD EPYC).", "Our DFT code, HSE06 single point with band energies (12 atoms, 60 k-points, bands at 2 k-points): 35 s on 16 vCPUs (AMD EPYC).", "Our DFT code, r²SCAN single point with band energies (12 atoms, 192 k-points, bands at 4 k-points): 11 s on 4 vCPUs (AMD EPYC).", "Our DFT code, r²SCAN DFPT Γ-point phonons, permittivity and Born charges with their ground state (12 atoms, 84 k-points, further k-points of its own for the field's response): 22 s on 16 vCPUs (AMD EPYC).", "pydefect, finite-size charge corrections, 24 runs: 2 to 3 s each on 4 vCPUs, summing to 52 s.", "Our DFT code, r²SCAN single point, 6 runs (96 atoms, 1 k-point): from 27 s to 83 s (spin-polarised) on 4 vCPUs (Intel Xeon), summing to 5.0 min.", "Its runs, timed or not, include those on the perfect crystal, and any on an element, but not those behind its hull of competing phases."]}}